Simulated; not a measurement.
{"formula": "GaIrSe3", "space_group": "P2_1/m", "property": "refractive index and optical absorption", "method": {"name": "r²SCAN+rVV10 by independent particles, moved to HSE06's gap, without excitons, local fields, phonons or spin–orbit coupling", "program": "dft", "known_error": "In our tests on 54 crystals with direct gaps over 1.2 eV, it missed the refractive index measured below the gap by 3% on average, while Abbe numbers were about a quarter too high, and absorption near the edge was often only half the measured."}, "notes": ["Local fields would lower the index and the absorption most for light polarised perpendicular to its layers. In our tests on four layered semiconductors, that index less the one within the layers was 0.2 to 0.6 too high, so a large birefringence may be half the real one, and a small one many times too small or of the wrong sign. If p, d or f levels of Ir form a band edge, spin–orbit coupling mixes them, which can brighten a weak or forbidden transition, though not one that parity forbids, and can shrink the spread between polarisations.", "The onsets share the error of HSE06's gap. In our tests on nine compounds of Pd, Pt or Ir without moments, none an oxide, fluoride or chloride, HSE06 missed the measured gap by 0.3 eV on average, either way.", "Coordinates of k are in the reciprocal axes of the conventional cell."], "caution": "Some of these results are doubtful; see the notes after them.", "values": {"refractive_index_at_long_wavelengths": 3.16, "electronic_permittivity": 9.98, "refractive_index_at_589_nm": 3.74, "refractive_index_at_589_nm_by_polarisation": {"at 41° from a": 3.49, "along b": 3.63, "at 48° from c": 4.07}, "birefringence_at_long_wavelengths": 0.404, "birefringence_at_589_nm": 0.577, "abbe_number": null, "onset_of_direct_absorption_at_1_per_μm_eV": 1.8, "onset_above_band_gap_eV": 0.25, "onset_of_direct_absorption_at_10_per_μm_eV": 2.25, "direct_absorption_at_589_nm_per_μm": 8.9, "efficiency_of_an_ideal_solar_cell_0.5_μm_thick_by_direct_absorption_percent": 23.0}, "structure": {"cell": {"a": 6.401, "b": 3.769, "c": 9.602, "beta": 97.42}, "sites": [["Ga", "2e", 0.026, 0.25, 0.2502], ["Ir", "2e", 0.4542, 0.25, 0.8289], ["Se", "2e", 0.1433, 0.25, 0.6485], ["Se", "2e", 0.3968, 0.25, 0.2991], ["Se", "2e", 0.7102, 0.25, 0.0528]], "relaxed_in": "r²SCAN+rVV10", "starting_structure": "a calculated one from the Alexandria database"}, "ground_state": {"method": "r²SCAN+rVV10", "program": "dft", "energy_above_hull_meV_per_atom": 88, "magnetic_order": "none"}, "notes_on_the_results": {"notes": ["Every transition is moved up by 0.61 eV, which makes the least direct gap 1.72 eV, as in HSE06. The band gap in HSE06 is 1.55 eV, and without phonons nothing is absorbed between the two.", "The transition across r²SCAN+rVV10's least direct gap, at a point near k = (0.5, 0, −0.34), is weak: its Kane energy 2|p|²/m is 0.27 eV, as a mean over polarisations. The first transition at that point whose mean Kane energy is 1 eV or more lies 1.25 eV higher.", "Some polarisation reaches 1 per μm at 1.74 eV, and at 1.90 eV all of them do, a spread of 0.17 eV. The first polarisation lies along a and the last along b, 90° apart.", "Up to 9 eV, the mean ε₂, smoothed by 0.1 eV, has a peak of 15 at 4.2 eV.", "Light of 589 nm lies above the direct gap, so the index there is the real part of a complex one, which we haven't tested and which can change fast with the wavelength. The mean index rises by 0.1491 from 656 to 486 nm, for an Abbe number of 18.4, which doesn't count, since the crystal absorbs at or near those wavelengths.", "Sunlight (AM1.5G) offers 27.3 mA/cm² above the band gap of 1.55 eV, of which a film 500 nm thick on a mirror, with no reflection at its front, absorbs 20.1 by direct transitions. With only the radiative loss of a perfect absorber with that gap, a film's efficiency would be 23.0%.", "Spin–orbit coupling, which is left out, narrows the least direct gap by 0.08 eV, and may move the onsets by as much.", "The remaining notes are on the crystal's structure and ground state.", "Another structure of this formula, one built by analogy with a form of GaRhSe₃, in space group Pnma, lies 64 meV per atom below the crystal.", "At its size, the gap in r²SCAN+rVV10 is typically 20 to 40% too narrow, by our tests, and can be under half the real one."]}, "run_times": {"this_property": ["HSE06 single point with band energies (10 atoms, 72 k-points, bands at 9 k-points): 19 s on 16 vCPUs (AMD EPYC).", "r²SCAN+rVV10 single point with independent-particle optics (10 atoms, 144 k-points, 72-point k-mesh for the optics, 132 bands, k·p interpolation between the k-points): 52 s on 4 vCPUs (Intel Xeon).", "r²SCAN+rVV10 single point with independent-particle optics (10 atoms, 144 k-points, 1 k-point for the optics, 26 empty bands): 32 s on 4 vCPUs (Intel Xeon).", "Together these used 11 vCPU-minutes."]}}